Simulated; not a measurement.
{"formula": "Mg2Pt3Al", "space_group": "Cmmm", "property": "Bader charges", "method": {"name": "r²SCAN, with Bader's analysis of the density", "program": "our DFT code", "known_error": "In our tests on over 100 crystals, our DFT code's and VASP's mean charges of an element differed by 0.01 e in the median, and by about 0.3 e at most, in perchlorates, where our DFT code's match a calculation with all the electrons."}, "notes": ["A Bader charge is not an oxidation state: in a salt it's usually smaller, and in an alloy it also counts how the atoms share the space.", "Our own script averages the atoms' charges, and gives any maximum of the density on a bond between two like atoms of a non-metal or metalloid to those atoms.", "Electrons between the atoms, as in an electride, count as an atom's unless the density has a maximum there.", "The values leave out spin–orbit coupling."], "structure": {"cell": {"a": 4.129, "b": 12.398, "c": 7.063}, "sites": [["Mg", "2a", 0, 0, 0], ["Mg", "2d", 0, 0, 0.5], ["Mg", "4i", 0, 0.3329, 0], ["Pt", "4l", 0, 0.5, 0.2623], ["Pt", "8n", 0, 0.169, 0.2699], ["Al", "4j", 0, 0.335, 0.5]], "relaxed_in": "r²SCAN", "starting_structure": "a calculated one from the Alexandria database"}, "values": {"mean_charges_e": {"Mg": 1.62, "Pt": -1.8, "Al": 2.14}, "mean_basin_volumes_Å3": {"Mg": 5.2, "Pt": 25.0, "Al": 5.0}}, "ground_state": {"method": "r²SCAN", "program": "our DFT code", "energy_above_hull_meV_per_atom": 0, "magnetic_order": "none"}, "run_times": {"this_property": ["Our DFT code, r²SCAN single point with Bader charges (12 atoms, 480 k-points): 48 s on 4 vCPUs (AMD EPYC)."]}}